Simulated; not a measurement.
{"formula": "Ni2FeSi", "space_group": "P4/mmm", "property": "magnetocrystalline anisotropy and orbital moments", "method": {"name": "r²SCAN with spin–orbit coupling, in the projected form, by second variation, summed by tetrahedra", "program": "dft", "known_error": "On 20 ferromagnetic metals in our tests, given their measured structures and orders, it had the measured easy direction for 16 and the anisotropy constant within a factor of two for 10, but another order can reverse its sign. r²SCAN has no unique form for spins that can tilt. On 60 random magnets with small cells, in the DFT code but with smearing, older PAW data and coarser k-meshes, the spin–orbit part in its multicollinear form, which we trust less, differed from the projected form's by a median of 21%, and had the other sign for 6. In the projected form, second variation came within 10% of self-consistent runs for 56 of the 58 of those that had both."}, "notes": ["The anisotropy is for 0 K, and includes the dipolar energy. We haven't tested the orbital moments against measurements.", "The remaining notes are on the crystal's structure and ground state.", "r²SCAN puts the magnetic metals Cr, Fe and Co too low in energy beside many of their compounds, so one that has been made can seem unstable, most of all where that element is among its competing phases.", "r²SCAN can give a metal moments that are too large, or that the real one lacks, and can choose the wrong order."], "structure": {"cell": {"a": 3.504, "c": 3.529}, "sites": [["Ni", "2e", 0, 0.5, 0.5], ["Fe", "1a", 0, 0, 0], ["Si", "1c", 0.5, 0.5, 0]], "relaxed_in": "r²SCAN", "starting_structure": "a calculated one from the Alexandria database"}, "values": {"anisotropy_constant_MJ_per_m3": 1.49, "anisotropy_energy_meV_per_magnetic_atom": 0.4, "easy_axis": "c", "direction_is_clear_of_the_k_point_error": true, "orbital_moments_μB": {"spins along c": {"Fe": 0.046}, "spins along a": {"Fe": 0.029}}}, "ground_state": {"method": "r²SCAN", "program": "dft", "energy_above_hull_meV_per_atom": 84, "magnetic_order": "antiferromagnetic"}, "notes_on_the_results": {"notes": ["In the calculated order, spins are parallel out to 3.50 Å, and opposed in all of the Fe–Fe pairs at 3.53 Å and in none at 4.96 Å. The real crystal's pattern can be another.", "Spin–orbit coupling is added to the collinear state by second variation. In r²SCAN the spin moments within atomic spheres are Fe ±2.68, Si ±0.04 μB.", "The easy axis is c. Spins at right angles to it, along a, cost 0.40 meV per magnetic atom more, so K = 1.49 MJ/m³, to within about 0.05 from the k-points and how they are summed.", "In meV per magnetic atom, the energy along a less that along c is made of +0.43 from spin–orbit coupling in second variation with smearing, +0.03 from removing the smearing and −0.06 from the dipolar fields between the atoms (without a sample's shape). Half the change in each element's spin–orbit energy is Ni +0.01, Fe +0.40, Si +0.00. That splits what two elements cause together equally between them, and would add up to the first part if second order were exact.", "Orbital moments are means over a site's atoms, projected on orthogonalised (Löwdin) atomic orbitals, in second variation, and positive where parallel to the atom's spin.", "The dipolar part is summed over the spin density of the run without spin–orbit coupling. It leaves out each atom's field on itself, taking an atom to be all the points that lie nearest to it.", "In its projected form, r²SCAN sees the spin density only along the direction that is being tested, so a tilt of the spins away from that direction has no exchange field.", "The finest k-mesh has 3,456 points. The directions' energies are summed on it by tetrahedra, which have no smearing but converge more slowly with the k-mesh. The density, the spin and orbital moments and the elements' shares have a Gaussian smearing of 0.1 eV. The PAW data and the cutoff, of 561 eV, are the defaults of the DFT code."]}, "run_times": {"this_property": ["r²SCAN single point (8 atoms, 432 k-points, spin-polarised): 12 s on 4 vCPUs (Intel Xeon).", "NumPy and SciPy, dipolar sum over the spin density: 3 s on 4 vCPUs (Intel Xeon).", "r²SCAN single point with force-theorem magnetic anisotropy, continued from the converged state (8 atoms, 432 k-points, 3,456-point k-mesh for the non-self-consistent bands, spin-polarised): 1.9 min on 4 vCPUs (Intel Xeon).", "Together these used 8.4 vCPU-minutes."]}}